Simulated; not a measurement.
{"formula": "CaY4Si3O13", "space_group": "P6_3", "property": "relaxed structure and formation energy", "method": {"name": "r²SCAN", "program": "dft", "known_error": "On oxides and halides in our tests, it missed measured formation enthalpies by 0.07 eV per atom and volumes by 1% on average. Its competing phases and elements may have used one too. Put on one zero, their energies agreed within 0.13 meV per atom in nine of ten, but about one magnetic run in fifty ended in another state."}, "notes": ["A learned potential took the relaxation's first steps, and DFT finished it. No distortion of lower symmetry was looked for, except any that an order of spins or orbitals brings, so the crystal may be unstable against one.", "The hull is built from a list of measured and predicted phases of these elements, in the same method. Most of those were relaxed by a learned potential and then loosely by DFT, which in a few left the potential's cell as it was.", "In our tests the cohesive energies of 22 transition metals missed by 0.4 eV per atom on average, and a compound carries its elements' errors in proportion.", "A label such as Y1 counts that element's sites, in the structure's order.", "Our list of phases has no other structure of this formula, so none was compared.", "The gap in r²SCAN is typically 20 to 30% too narrow, by our tests."], "values": {"formation_energy_eV_per_atom": -3.58, "energy_above_hull_meV_per_atom": 0, "cohesive_energy_eV_per_atom": 6.89, "band_gap_eV": 5.49, "gap_is_direct": false, "least_direct_gap_eV": 5.5, "density_g_per_cm3": 4.45, "volume_Å3_per_atom": 12.23, "magnetic_order": "none", "dimensions_of_bonding": 3, "is_polar": true, "nearest_neighbours_Å": {"Si–O": 1.61, "Y–O": 2.2, "Ca–O": 2.37}, "neighbours": {"Ca": "9 O (3 at 2.37, 3 at 2.46 and 3 at 2.80 Å)", "Y1": "9 O (3 at 2.30, 3 at 2.38 and 3 at 2.79 Å)", "Y2": "7 O at 2.20 to 2.68 Å [distorted YO₇ pentagonal bipyramid; 2 more O at 3.33 to 3.34 Å]", "Si": "4 O (1 at 1.61 and 3 at 1.63 Å) [SiO₄ tetrahedron, angles 104 to 114°]", "O1": "3 Y at 2.20 Å", "O2": "1 Si at 1.63 Å and 3 Y (1 at 2.29, 1 at 2.42 and 1 at 2.79 Å)", "O3": "1 Si at 1.63 Å, 2 Y at 2.29 and 2.39 Å and 1 Ca at 2.80 Å", "O4": "1 Si at 1.63 Å, 2 Y at 2.37 and 2.38 Å and 1 Ca at 2.46 Å", "O5": "1 Si at 1.61 Å, 2 Y at 2.30 and 2.68 Å and 1 Ca at 2.37 Å"}, "shortest_distances_of_other_pairs_Å": {"Y–Si": 3.04, "Ca–Si": 3.19, "Ca–Y": 3.37, "Y–Y": 3.81}, "lowest_mixture_of_other_formulas": [{"formula": "Y2SiO5", "space_group": "C2/c", "share_of_atoms": 0.762, "formation_energy_eV_per_atom": -3.656, "structure_is_from": "the Materials Project"}, {"formula": "CaSiO3", "space_group": "P-1", "share_of_atoms": 0.238, "formation_energy_eV_per_atom": -3.277, "structure_is_from": "the Materials Project"}], "energy_above_that_mixture_meV_per_atom": -15}, "structure": {"cell": {"a": 9.346, "c": 6.79}, "sites": [["Ca", "2b", "1/3", "2/3", 0.0006], ["Y", "2b", "1/3", "2/3", 0.4972], ["Y", "6c", 0.0031, 0.7661, 0.2471], ["Si", "6c", 0.0273, 0.6288, 0.7493], ["O", "2a", 0, 0, 0.2445], ["O", "6c", 0.0893, 0.751, 0.558], ["O", "6c", 0.0914, 0.7547, 0.9364], ["O", "6c", 0.1255, 0.5261, 0.7402], ["O", "6c", 0.1705, 0.4865, 0.2561]], "relaxed_in": "r²SCAN", "before_relaxation": {"source": "a guess, made by putting other elements into another crystal's structure, and relaxing or resizing it with learned potentials", "space_group": "P6_3", "cell": {"a": 9.338, "c": 6.794}, "sites": [["Ca", "2b", "1/3", "2/3", 0], ["Y", "2b", "1/3", "2/3", 0.497], ["Y", "6c", 0.0041, 0.7665, 0.2471], ["Si", "6c", 0.027, 0.629, 0.7494], ["O", "2a", 0, 0, 0.2474], ["O", "6c", 0.0887, 0.7514, 0.5583], ["O", "6c", 0.0914, 0.7547, 0.9364], ["O", "6c", 0.1248, 0.5259, 0.7393], ["O", "6c", 0.1712, 0.4858, 0.256]]}}, "notes_on_the_results": {"notes": ["Through its 9 O, Ca shares faces with 2 Y, edges with 6 Y and 3 Si, and corners with 3 Si. Through its 9 O, Y1 shares faces with 2 Ca, edges with 6 Y and 3 Si, and corners with 3 Si. Through its 7 O, Y2 shares edges with 2 Ca, 2 Y and 1 Si, and corners with 6 Y and 4 Si. Through its 4 O, Si shares edges with 1 Ca and 2 Y, and corners with 1 Ca and 5 Y.", "The formation energy is relative to fcc Ca, hcp Y (ferromagnetic in r²SCAN, unlike the real metal; the moments lower that metal by about 40 meV per Y atom), diamond Si and O₂ molecules.", "The relaxed crystal is itself among the listed phases, one built by analogy with a form of CaLa₄Si₃O₁₃.", "No moments survive from a start with parallel spins.", "The band gap is indirect, from Γ to M. The least direct gap lies at Γ."]}, "run_times": {"relaxation_and_ground_state": ["The learned potential PET-MAD, first guess at the structure, which DFT may not use (42 atoms): 11 s on 4 vCPUs (AMD EPYC).", "r²SCAN single point, 2 runs (42 atoms): 20 s (96 k-points) and 23 s (36 k-points, spin-polarised) on 16 vCPUs (AMD EPYC).", "r²SCAN relaxation (42 atoms, 36 k-points, 5 steps): 26 s on 16 vCPUs (AMD EPYC).", "r²SCAN single point with band energies, 2 runs (42 atoms, 36 k-points): 34 s (bands at 25 k-points) and 43 s (bands at 48 k-points) on 16 vCPUs (AMD EPYC).", "Together these used 40 vCPU-minutes."]}}